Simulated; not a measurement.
{"reaction": "InH3(SMe2) → InH3 + Me2S", "what": "Loss of SMe2 from (dimethyl sulfide)trihydridoindium as a neutral molecule, in the gas", "ligands": {"SMe2": "dimethyl sulfide"}, "about": "Each species is calculated as one uncharged molecule in vacuum, in its lowest form found, whatever its form in a real solid, liquid or vapour. Molecules are chosen to fill series, and some have never been made.", "series": ["Loss of SMe2 from MH3(SMe2) as a neutral molecule, in the gas", "Loss of L from InH3L as a neutral molecule, in the gas", "Loss of SMe2 from In(SMe2)Z3 as a neutral molecule, in the gas"], "method": {"program": "The DFT code, in Gaussian basis sets, with all electrons and scalar relativity (X2C).", "structures": "Shapes, conformers and spins were searched with the learned potential OrbMol-v2. The lowest few of each spin were then relaxed in PBE0-D3(BJ), which also gave the harmonic vibrations. That used x2c-TZVPPall on C and H, and the energies' basis on other atoms.", "energies": "Single points on those structures, each with a search for lower electronic states, in x2c-TZVPPall (quadruple zeta from K on) with added diffuse functions, and with no counterpoise correction. Open shells are unrestricted, and so is a singlet where that lowers it. Each species has the spin that is lowest in ωB97M-V, which is the main method. ωB97M(2) is a double hybrid.", "CCSD(T)": "On restricted Hartree–Fock orbitals, in x2c-TZVPPall, plus MP2's change on going to x2c-QZVPPall with added diffuse functions. Hf to Hg instead have cc-pwCVTZ-PP and cc-pwCVQZ-PP, with core potentials. The valence is correlated, with any shells just under it, and the rest is frozen. It isn't extrapolated to a complete basis.", "thermal_terms": "An ideal gas at 1 bar, of rigid rotors with PBE0-D3(BJ)'s unscaled harmonic vibrations. The entropy of modes under about 100 cm⁻¹ is damped by Grimme's formula. Only one conformer counts, so entropies and free energies of floppy molecules are rough. All the methods share these terms, and the spin–orbit shift.", "charges_and_bond_orders": "Intrinsic charges and spin populations come from the DFT code's own form of intrinsic atomic orbitals, and bond orders are Wiberg–Mayer indices in similar orbitals.", "spin_orbit_coupling": "Its shift is that of self-consistent two-component PBE0, in a triple-zeta basis with spin–orbit core potentials on heavy atoms. A light degenerate radical has its first-order lowering instead, and a free F, Cl or Br atom has its hydride's shift plus that lowering (an atom's from the DFT code's built-in PBE atom)."}, "check_against_measurements": "On 25 measured binding enthalpies of neutral ligands (mostly CO on transition metals, and amines and ethers on group 13), ωB97M-V is off by a mean of 13 kJ/mol (12%), and misses the marks that were set beforehand. Its changes between like molecules are 52% off, and 23 of the 27 clear ones have the right sign. The other methods' mean errors are PBE0-D3(BJ) 14% (a miss), r²SCAN-D4 17% (a miss), ωB97M(2) 27% (a miss), CCSD(T) 9.9% on 18. CCSD(T)'s leaves out 2 cases with a free Cu atom or opposed spins, withheld by a rule made after this check showed that such values can be far off.", "check_of_the_search": "Of 139 random reactions that were searched again, with 2.5 times the effort and other random starts, 0 of 263 species and 2 of 32 saddles came out over 4 kJ/mol lower. The largest fall in a barrier was 41 kJ/mol (13%). The reaction enthalpies moved by a mean of 0.1 kJ/mol (0.04%). That leaves out 1 whose repeat hadn't ended.", "products_less_reactants": {"enthalpy_at_298_K_kJ_per_mol": {"ωB97M-V": 64.2, "PBE0-D3(BJ)": 67.8, "r²SCAN-D4": 70.3, "ωB97M(2)": 66.4, "CCSD(T)": 64.9}, "agreement": "The 5 values agree on its sign. They span 6 kJ/mol, or 10% of ωB97M-V's.", "its_parts_kJ_per_mol": {"ωB97M-V electronic energy": 70.7, "spin–orbit shift": -0.2, "PBE0-D3(BJ) zero-point energy": -7.1, "heating to 298 K": 0.8}, "PBE0-D3(BJ)_entropy_at_298_K_J_per_mol_K": 128, "ωB97M-V_Gibbs_energy_at_1_bar_kJ_per_mol": {"298 K": 26, "500 K": -1, "700 K": -27}, "D3(BJ)_dispersion's_part_of_PBE0's_value_kJ_per_mol": 10.9}, "the_broken_bond_in_PBE0-D3(BJ)": {"ligand": "SMe2", "distances_Å": {"In–S": 2.721}, "bond_order": 0.45, "relaxed_force_constant_N_per_m": 50, "ligand's_intrinsic_charge_e": 0.27, "ligand's_Bader_charge_e": 0.12, "electronic_energy_to_part_the_unrelaxed_fragments_kJ_per_mol": 82, "their_relaxation_afterwards_kJ_per_mol": {"the rest": -7, "the ligand": -1}}, "ceilings_on_the_rate": {"method": "A rough ceiling, as no path was searched: the equilibrium constant, times the rate at which the two products would rejoin if every collision of hard spheres 5 Å across did so, and at most kT/h. A barrier to rejoining, a change of spin or the need to line up makes the real rate lower, perhaps by powers of ten. It's the forward rate alone, in the high-pressure limit, so a small molecule at a reactor's pressure can be far slower, and a surface far faster. The rates aren't checked against measurements, and an error of 10 kJ/mol changes one 8-fold at 300 °C. The methods share their entropies, whose error can be tenfold too, and isn't in the spread.", "200 °C": {"log10_of_the_rate_per_s": {"ωB97M-V": 9.5, "PBE0-D3(BJ)": 9.1, "r²SCAN-D4": 8.8, "ωB97M(2)": 9.2, "CCSD(T)": 9.4}, "spread_across_methods_in_powers_of_ten": 0.7, "in_ωB97M-V": {"set_by": "the products' parting", "ΔH_kJ_per_mol": 62, "log10_of_the_prefactor_of_exp(−ΔH/RT)_per_s": 16.3}}, "300 °C": {"log10_of_the_rate_per_s": {"ωB97M-V": 10.7, "PBE0-D3(BJ)": 10.3, "r²SCAN-D4": 10.1, "ωB97M(2)": 10.5, "CCSD(T)": 10.6}, "spread_across_methods_in_powers_of_ten": 0.6, "in_ωB97M-V": {"set_by": "the products' parting", "ΔH_kJ_per_mol": 60, "log10_of_the_prefactor_of_exp(−ΔH/RT)_per_s": 16.2}}, "400 °C": {"log10_of_the_rate_per_s": {"ωB97M-V": 11.5, "PBE0-D3(BJ)": 11.2, "r²SCAN-D4": 11.0, "ωB97M(2)": 11.3, "CCSD(T)": 11.4}, "spread_across_methods_in_powers_of_ten": 0.5, "in_ωB97M-V": {"set_by": "the products' parting", "ΔH_kJ_per_mol": 59, "log10_of_the_prefactor_of_exp(−ΔH/RT)_per_s": 16.1}}}, "species": [{"species": "InH3(SMe2)", "name": "(dimethyl sulfide)trihydridoindium", "formula": "C2H9InS", "spin": "singlet", "starts_relaxed": {"by the learned potential": 32, "by DFT, until clearly higher": 1}, "in_PBE0-D3(BJ)": {"bonds_to_the_centre": [{"ligand": "H", "count": 1, "distances_Å": {"In–H": 1.746}, "bond_order": 0.92, "relaxed_force_constant_N_per_m": 170, "ligand's_intrinsic_charge_e": -0.21}, {"ligand": "H", "count": 2, "distances_Å": {"In–H": 1.732}, "bond_order": 0.94, "relaxed_force_constant_N_per_m": 179, "ligand's_intrinsic_charge_e": -0.19}, {"ligand": "SMe2", "count": 1, "distances_Å": {"In–S": 2.721}, "bond_order": 0.45, "relaxed_force_constant_N_per_m": 50, "ligand's_intrinsic_charge_e": 0.27}], "angles_degrees": {"H–In–H": [118, 121], "H–In–S": [91, 98]}, "centre's_charge_e": {"intrinsic": 0.33, "Bader": 1.07}, "dipole_moment_D": 4.12, "highest_filled_level_eV": -7.43, "orbital_gap_eV": 6.97, "zero_point_energy_kJ_per_mol": 249.4, "entropy_at_298_K_J_per_mol_K": 384, "strongest_harmonic_infrared_bands_[cm⁻¹,km/mol]": [[595, 165], [604, 138], [617, 314], [1730, 263], [1780, 409]], "atoms_Å": "In 0.000 0.000 0.000; H -1.057 -0.467 -1.309; H -0.473 1.335 0.997; H 1.654 -0.509 -0.065; C -0.780 -3.373 0.402; S -0.966 -2.010 1.558; C -2.723 -1.681 1.381; H 0.279 -3.622 0.369; H -1.346 -4.235 0.751; H -1.111 -3.068 -0.591; H -2.950 -0.812 1.996; H -3.298 -2.536 1.734; H -2.959 -1.459 0.340"}}, {"species": "InH3", "name": "indium trihydride", "formula": "H3In", "spin": "singlet", "starts_relaxed": {"by the learned potential": 16, "by DFT, until clearly higher": 3}, "in_PBE0-D3(BJ)": {"bonds_to_the_centre": [{"ligand": "H", "count": 3, "distances_Å": {"In–H": 1.725}, "bond_order": 0.94, "relaxed_force_constant_N_per_m": 189, "ligand's_intrinsic_charge_e": -0.18}], "angles_degrees": {"H–In–H": [120]}, "centre's_charge_e": {"intrinsic": 0.55, "Bader": 1.1}, "dipole_moment_D": 0.0, "highest_filled_level_eV": -8.17, "orbital_gap_eV": 6.27, "zero_point_energy_kJ_per_mol": 43.5, "entropy_at_298_K_J_per_mol_K": 229, "strongest_harmonic_infrared_bands_[cm⁻¹,km/mol]": [[603, 333], [622, 185], [1812, 604]], "atoms_Å": "In 0.000 0.000 0.000; H -1.164 -0.651 -1.095; H 1.631 -0.562 -0.040; H -0.467 1.212 1.135"}}, {"species": "Me2S", "name": "dimethyl sulfide", "formula": "C2H6S", "smiles": "CSC", "spin": "singlet"}], "run_times": ["search over shapes, conformers and spins, with the learned potential OrbMol-v2, 3 runs (4 to 13 atoms): 14 to 55 s each on 4 vCPUs (AMD EPYC).", "PBE0-D3(BJ) relaxations and vibrations, in the DFT code, 3 runs (4 to 13 atoms): 12 to 117 s each on 4 vCPUs (AMD EPYC).", "single points in four functionals, with PBE0's charges and bond orders, in the DFT code, 3 runs (4 to 13 atoms): 23 to 138 s each on 4 vCPUs (AMD EPYC).", "PBE0 single points without and with spin–orbit coupling, in the DFT code, 3 runs (4 to 13 atoms): 4 to 11 s each on 4 vCPUs (AMD EPYC).", "CCSD(T) in a triple-zeta basis, and MP2 in a quadruple-zeta one, in the DFT code (13 atoms): 63 s on 16 vCPUs (AMD EPYC).", "CCSD(T) in a triple-zeta basis, and MP2 in a quadruple-zeta one, in the DFT code (4 atoms): 9 s on 4 vCPUs (AMD EPYC).", "CCSD(T) in a triple-zeta basis, and MP2 in a quadruple-zeta one, in the DFT code (9 atoms): 10 s on 8 vCPUs (AMD EPYC).", "PBE0-D3(BJ) single points of the two unrelaxed fragments, in the DFT code (4 atoms): 8 s on 4 vCPUs (AMD EPYC)."]}